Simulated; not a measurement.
{"formula": "Ag2Te4O11", "space_group": "P-1", "property": "Seebeck coefficient against doping and temperature", "of": {"carriers": "electrons"}, "method": {"name": "Boltzmann equation at a constant relaxation time, on r²SCAN's bands with spin–orbit coupling", "program": "The DFT code and BoltzTraP2 26.3.1", "known_error": "In our only tests with gaps over 1 eV in r²SCAN, on three oxides and TiCoSb, whose gaps reach 2.2 eV, it fell short of all 14 measured coefficients, typically by a third. Our checks add no k-points between the lines that a note describes, so a value can occasionally be off by several times what they show, above all where many bands cross near an edge, as in a supercell."}, "notes": ["Each mass is that of one parabolic band with as many electrons and the same conductivity or Seebeck coefficient.", "The values without an axis are for grains of all orientations side by side. In so low a symmetry the axes are the conductivity's principal ones, which are found anew at each doping and temperature.", "While one sign of carrier conducts, the coefficient depends on how the relaxation time changes with energy, and not on its length. The second set of values has scattering in proportion to the density of states, which in doped crystals missed measurements by more, nearly always falling short, and sometimes had the wrong sign.", "Doping only moves the Fermi level in the static crystal's bands, which is crude at 10²¹ per cm³. Phonon drag and polarons are left out, and whether the crystal can be so doped or so heated isn't calculated.", "The remaining notes are on the crystal's structure and ground state.", "r²SCAN puts Cu's and Ag's filled d levels too high, so such a compound's gap is typically 0.8 to 1.5 eV too narrow, and can close."], "values": {"net_doping_per_cm3": [1e+18, 1e+19, 1e+20, 1e+21], "seebeck_coefficient_microvolt_per_K": {"300 K": [-512, -317, -154, -69], "600 K": [-642, -445, -257, -92], "900 K": [-694, -496, -300, -110]}, "seebeck_coefficient_with_scattering_by_density_of_states_microvolt_per_K": {"300 K": [-442, -247, -73, -1], "600 K": [-545, -348, -159, -29], "900 K": [-615, -417, -224, -72]}, "seebeck_coefficient_by_axis_microvolt_per_K": {"best conducting": {"300 K": [-522, -328, -166, -70], "600 K": [-654, -456, -267, -96], "900 K": [-701, -503, -306, -114]}, "second": {"300 K": [-502, -308, -144, -72], "600 K": [-634, -437, -251, -93], "900 K": [-690, -492, -297, -110]}, "third": {"300 K": [-501, -306, -137, -55], "600 K": [-621, -423, -235, -76], "900 K": [-673, -475, -279, -91]}}, "conductivity_over_relaxation_time_1e18_per_ohm_m_s": {"300 K": [0.025, 0.25, 2.3, 15], "600 K": [0.018, 0.18, 1.7, 12], "900 K": [0.013, 0.13, 1.3, 9.5]}, "conductivity_over_relaxation_time_by_axis_1e18_per_ohm_m_s": {"best conducting": {"300 K": [0.037, 0.37, 3.6, 27], "600 K": [0.029, 0.29, 2.8, 21], "900 K": [0.022, 0.22, 2.2, 17]}, "second": {"300 K": [0.024, 0.23, 2.0, 12], "600 K": [0.016, 0.15, 1.4, 9.7], "900 K": [0.011, 0.11, 1.1, 7.8]}, "third": {"300 K": [0.015, 0.15, 1.3, 6.2], "600 K": [0.0092, 0.091, 0.83, 4.8], "900 K": [0.0061, 0.06, 0.57, 3.8]}}, "undoped_seebeck_coefficient_microvolt_per_K": {"900 K": -928}, "undoped_seebeck_coefficient_with_scattering_by_density_of_states_microvolt_per_K": {"900 K": -1004}, "undoped_seebeck_coefficient_by_axis_microvolt_per_K": {"best conducting": {"900 K": -934}, "second": {"900 K": -984}, "third": {"900 K": -812}}, "undoped_conductivity_over_relaxation_time_1e18_per_ohm_m_s": {"900 K": 0.00012}, "undoped_conductivity_over_relaxation_time_by_axis_1e18_per_ohm_m_s": {"best conducting": {"900 K": 0.00021}, "second": {"900 K": 0.0001}, "third": {"900 K": 5.9e-05}}, "undoped_carriers_of_each_sign_per_cm3": {"900 K": 8500000000000000.0}, "fermi_level_above_the_conduction_band_bottom_eV": {"300 K": [-0.09, -0.03, 0.06, 0.18], "600 K": [-0.25, -0.13, 0.0, 0.16], "900 K": [-0.45, -0.27, -0.08, 0.13]}, "conductivity_mass_in_electron_masses": {"300 K": [1.1, 1.1, 1.2, 1.9], "600 K": [1.6, 1.6, 1.7, 2.4], "900 K": [2.1, 2.2, 2.2, 3.0]}, "seebeck_mass_in_electron_masses": {"300 K": [1.2, 1.2, 1.4, 2.4], "600 K": [1.6, 1.6, 1.7, 1.6], "900 K": [1.6, 1.6, 1.6, 1.3]}, "highest_power_factor_over_relaxation_time_1e10_W_per_m_K2_s": {"300 K": 8.7, "600 K": 15, "900 K": 16}, "doping_at_that_power_factor_per_cm3": {"300 K": 6e+20, "600 K": 4e+20, "900 K": 4e+20}, "seebeck_coefficient_at_that_power_factor_microvolt_per_K": {"300 K": -95, "600 K": -164, "900 K": -186}, "with_a_coefficient_of_at_least_100_microvolt_per_K": {"highest_power_factor_over_relaxation_time_1e10_W_per_m_K2_s": {"300 K": 8.6}, "doping_at_that_power_factor_per_cm3": {"300 K": 5e+20}, "seebeck_coefficient_at_that_power_factor_microvolt_per_K": {"300 K": -101}}, "gap_of_these_bands_eV": 1.82}, "structure": {"cell": {"a": 7.303, "b": 7.401, "c": 9.671, "alpha": 95.39, "beta": 93.33, "gamma": 119.51}, "sites": [["Ag", "2i", 0.0106, 0.3239, 0.1489], ["Ag", "2i", 0.2302, 0.2207, 0.4883], ["Te", "2i", -0.0041, 0.181, 0.8285], ["Te", "2i", 0.2247, 0.7145, 0.4985], ["Te", "2i", 0.4862, 0.6876, 0.8102], ["Te", "2i", 0.4892, 0.1921, 0.8135], ["O", "2i", 0.0592, 0.8013, 0.3625], ["O", "2i", 0.079, 0.4402, 0.3991], ["O", "2i", 0.2048, 0.1067, 0.7412], ["O", "2i", 0.2151, 0.5031, 0.8612], ["O", "2i", 0.2324, 0.1339, 0.235], ["O", "2i", 0.2297, 0.7325, 0.123], ["O", "2i", 0.3866, 0.8908, 0.7995], ["O", "2i", 0.3923, 0.1825, 0.9971], ["O", "2i", 0.3938, 0.5932, 0.6152], ["O", "2i", 0.4109, 0.5079, 0.1687], ["O", "2i", 0.4656, 0.8118, 0.3811]], "relaxed_in": "r²SCAN", "starting_structure": "a calculated one from the Materials Project"}, "ground_state": {"method": "r²SCAN", "program": "dft", "energy_above_hull_meV_per_atom": 0, "magnetic_order": "none"}, "notes_on_the_results": {"notes": ["The bands have a gap of 1.82 eV, against a gap of 1.86 eV without spin–orbit coupling.", "Within 0.3 eV of their bottom, the conduction bands have minima at the zone-boundary point k = (0.5, 0, 0) (one valley) and at a point near k = (0.18, −0.42, 0.19) (2 valleys, 0.12 eV higher). Here k is in the reciprocal axes of the conventional cell. Valleys with a barrier of under 15 meV between them count as one. Where two bands cross, the interpolation can make the crossing look like a valley.", "The sums count the calculated bands' states within 1.2 eV of the band edges, with BoltzTraP2's limit on the Fermi function's argument (fd._FD_XMAX) set to 60. For the second set, our script finds the mean squared velocity at each energy in bins of 0.005 meV, on up to eight randomly shifted k-meshes.", "BoltzTraP2 interpolated the bands from 466 k-points that symmetry leaves distinct, and misses further points near the edges by about 2 meV. The crystal's lattice planes lie up to 9.6 Å apart, so each k-point near a band edge was put on a line of 16 across the zone, at right angles to those planes. As a check, the sums were repeated with lines of half as many, and with a Fourier series that is smoother from one line to the next, each time with other random shifts. That changes the given tables of Seebeck coefficients and conductivities by 2% or less, with a coefficient's size taken as at least 86 μV/K and at most 500.", "The undoped values hang on the gap, and the coefficient above all on the assumption that electrons and holes have the same relaxation time. At 900 K they hold only for a perfect crystal, since a real one's defects can outnumber so few carriers. At 300 and 600 K so few carriers cross the gap that they aren't given.", "The highest power factor is sought among the dopings of 10¹⁷ to 10²¹ per cm³ that give the coefficient the carriers' own sign, and leave the Fermi level within 0.5 eV of the gap. At 300 K its coefficient is under 100 μV/K in size, so the carriers' own conduction of heat would leave a poor thermoelectric."]}, "run_times": {"this_property": ["r²SCAN+SOC single point with band energies, 3 runs (34 atoms, 24 k-points): from 2.1 min (bands at 69 k-points) to 3.0 min (bands at 51 k-points) on 16 vCPUs (Intel Xeon), summing to 7.7 min.", "r²SCAN+SOC single point with band energies, 3 runs (34 atoms, 24 k-points): from 2.6 min (bands at 107 k-points) to 9.2 min (bands at 106 k-points) on 16 vCPUs (Intel Xeon), summing to 16 min.", "BoltzTraP2, band interpolation and Boltzmann transport, 3 runs (34 atoms, 23 bands): from 10 s (234 irreducible k-points) to 21 s (466 irreducible k-points) on 4 vCPUs (AMD EPYC), summing to 45 s.", "BoltzTraP2, band interpolation and search for valleys (34 atoms, 23 bands, 152 irreducible k-points): 3 s on 4 vCPUs (AMD EPYC).", "Together these used 6.4 vCPU-hours."]}}